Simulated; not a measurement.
{"formula": "BaPt3Ge2", "space_group": "C2/m", "property": "plasma frequency and Fermi velocity", "method": {"name": "r²SCAN", "program": "The DFT code and BoltzTraP2 26.3.1", "known_error": "In our tests on 28 metals, its plasma frequencies missed the measured ones by 13% in the median and were mostly too high, most of all in the magnets Fe and FeSn, at 1.7 and 2.6 times the measured."}, "notes": ["BoltzTraP2 interpolated the bands from 686 irreducible k-points. The sums over the Fermi surface are at 300 K, without spin–orbit coupling. The plasma frequency is Drude's, unscreened. All electrons are taken to have one mean free path λ, which isn't calculated. Correlations that make electrons heavier are left out."], "values": {"plasma_frequency_eV": 3.39, "rms_fermi_velocity_1e5_m_per_s": 4.5, "resistivity_times_mean_free_path_1e-16_ohm_m2": 21.6, "lowest_plasma_frequency_eV": 1.93, "highest_plasma_frequency_eV": 4.22, "resistivity_times_mean_free_path_along_best_axis_1e-16_ohm_m2": 14.7, "resistivity_times_mean_free_path_along_worst_axis_1e-16_ohm_m2": 53.8}, "structure": {"cell": {"a": 15.486, "b": 4.227, "c": 8.051, "beta": 112.78}, "sites": [["Ba", "4i", 0.1611, 0, 0.0773], ["Pt", "4i", 0.0292, 0, 0.3462], ["Pt", "4i", 0.3202, 0, 0.5757], ["Pt", "4i", 0.3964, 0, 0.3055], ["Ge", "4i", 0.172, 0, 0.6285], ["Ge", "4i", 0.4811, 0, 0.8215]], "relaxed_in": "r²SCAN", "starting_structure": "a calculated one from the Alexandria database"}, "ground_state": {"method": "r²SCAN", "program": "dft", "energy_above_hull_meV_per_atom": 72, "magnetic_order": "none"}, "notes_on_the_results": {"notes": ["The plasma frequency is 4.22 eV along b, 3.59 at 4° from a and 1.93 at 4° from the normal to the ab plane, with a root mean square of 3.39. On their own k-mesh, these sums have 0.44 states per eV and atom at the Fermi level.", "The resistivity times λ is 14.7 × 10⁻¹⁶ Ω m² along b, 19.2 at 4° from a and 53.8 at 4° from the normal to the ab plane, with a harmonic mean of 21.6."]}, "run_times": {"this_property": ["r²SCAN single point with band energies, 5 runs (12 atoms, 200 k-points): from 20 s (bands at 239 k-points) to 46 s (bands at 686 k-points) on 16 vCPUs (Intel Xeon), summing to 2.4 min.", "BoltzTraP2, band interpolation and Boltzmann transport, 3 runs (12 atoms, 6 bands): from 4 s (95 irreducible k-points) to 7 s (686 irreducible k-points) on 4 vCPUs (Intel Xeon), summing to 15 s.", "Together these used 39 vCPU-minutes."]}}